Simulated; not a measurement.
{"formula": "CaMg2As2", "space_group": "P-3m1", "property": "point defect", "of": {"defect": "Co on Mg's site"}, "method": {"name": "HSE06 supercell at one k-point, with the atoms held where r²SCAN left them after a search in PBEsol, and corrected for its size", "program": "VASP 6.6.1, with our DFT code for the band gap and the permittivities, and pydefect 0.10.1 for the correction", "known_error": "Twelve levels of V to Ni in five semiconductors, none an oxide or halide, lay 0.2 eV too near the valence band on average and up to 0.75."}, "notes": ["Charges from +3 to −3 were calculated, in a supercell of 50 atoms whose images lie 10.4 Å apart. There, at one mean-value k-point, away from Γ, VASP relaxed 38 defect structures with PBEsol, and then, with r²SCAN, the best at each charge that the defect held. A relaxation stops, often at its first step in the second functional, once it is predicted to gain under 4 meV more in the first or 8 meV in the second, and that gain is counted. One that runs out of steps may have up to 50 meV left. The size correction (after Kumagai and Oba) uses a static permittivity of 13.2 to 15.6 by axis.", "VASP then ran HSE06 on four of the defect's structures and on the perfect cell, with the atoms held. Those are the states that were stable in r²SCAN or might become so, with any other spin that lay lowest in PBEsol but that neither of the two could hold, and the hybrid hasn't tested any other charge. The valence-band top is the perfect cell's highest level, moved by r²SCAN's step from its k-point to the true top, and the gap of 1.9 eV is HSE06's by our DFT code.", "Where Co has a partly filled d or f shell, its levels are less sure, since its structures and spins come from semilocal functionals, and a hybrid too can misplace such a shell.", "Only the nearest neighbours are listed, so longer bonds may be left out.", "The remaining notes are on the crystal's structure and ground state.", "The gap in r²SCAN is typically 20 to 30% too narrow, by our tests."], "values": {"host_band_gap_eV": 1.91, "stable_charges": [0, -1], "transition_levels": [{"charges": "0/-1", "above_valence_band_eV": 1.27, "below_conduction_band_eV": 0.64}]}, "structure": {"cell": {"a": 4.347, "c": 7.117}, "sites": [["Ca", "1a", 0, 0, 0], ["Mg", "2d", "1/3", "2/3", 0.3662], ["As", "2d", "1/3", "2/3", 0.7492]], "relaxed_in": "r²SCAN", "starting_structure": "a measured one from the Crystallography Open Database"}, "ground_state": {"method": "r²SCAN", "program": "our DFT code", "energy_above_hull_meV_per_atom": 0, "magnetic_order": "none"}, "notes_on_the_results": {"notes": ["As the Fermi level rises through the gap, the defect's charge goes from 0 to −1. (0/−1) lies 1.27 eV above the valence-band top and 0.64 eV below the conduction-band bottom. No positive state was found to be stable in the gap (though the crossing (+1/0) lies only 0.43 eV inside the valence band).", "Counting from the valence-band top, the study from r²SCAN's energies, in the same gap, has (0/−1) at 1.17 eV.", "At a charge of 0, with three unpaired electrons and 94% of the atoms' spin on one Co, it has 4 As at 2.54 to 2.59 Å and 3 Mg at 3.07 Å, where Mg had 4 As at 2.64 to 2.73 Å and 3 Mg at 3.15 Å. At a charge of −1, with two unpaired electrons and 99% of the atoms' spin on one Co, it has 4 As at 2.59 to 2.64 Å and 3 Mg at 3.02 Å, where Mg had 4 As at 2.64 to 2.73 Å and 3 Mg at 3.15 Å.", "In HSE06 some of the charge is in a band at a charge of −2, so that state is left out."]}, "run_times": {"this_property": ["Our DFT code, r²SCAN single point (5 atoms, 108 k-points): 4 s on 4 vCPUs (AMD EPYC).", "Our DFT code, HSE06 single point with band energies (5 atoms, 108 k-points, bands at 2 k-points): 23 s on 16 vCPUs (AMD EPYC).", "Our DFT code, r²SCAN single point with band energies (5 atoms, 196 k-points, bands at 4 k-points): 5 s on 4 vCPUs (AMD EPYC).", "Our DFT code, r²SCAN DFPT Γ-point phonons, permittivity and Born charges with their ground state (5 atoms, 144 k-points, 405-point k-mesh for the density and further k-points of its own for the field's response): 19 s on 16 vCPUs (AMD EPYC).", "pydefect, finite-size charge corrections, 47 runs: 2 to 3 s each on 4 vCPUs (AMD EPYC), summing to 1.7 min.", "Its runs, timed or not, include those on the perfect crystal, and the semilocal search for the defect's structures."]}}